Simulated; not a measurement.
{"material": "Ge/Si₀.₁₂₅Ge₀.₈₇₅ on Ge₀.₈₇₅Sn₀.₁₂₅(001)", "family": "junctions of silicon, germanium and tin", "design": {"substrate": "Ge0.875Sn0.125", "face": "001", "first": "Ge", "second": "Si0.125Ge0.875"}, "junction": "Ge/Si₀.₁₂₅Ge₀.₈₇₅ on Ge₀.₈₇₅Sn₀.₁₂₅(001)", "substrate": "Ge0.875Sn0.125", "face": "001", "method": "VASP. Each layer is strained to the substrate's lattice and relaxed in r²SCAN+rVV10. Its band edges are HSE06's, plus the shift that spin–orbit coupling gives the valence edge in r²SCAN. A superlattice of the two, relaxed in r²SCAN, lines them up. An alloy's conduction edge is the centre of its lowest unfolded valley. Its valence edge comes from the centre of its cell's three top levels, split again by the standard three-band formula, with its parents' calculated splitting under this strain and the cell's own strength of spin–orbit coupling.", "check_against_measurements": {"summary": "Against 19 measured junctions on (001), the barrier for holes missed by 0.10 eV on average, which passed narrowly. Most were measured by only one laboratory each, 17 have pure silicon as one side, and only three differ in tin, by up to 10%. The four barriers for electrons all join silicon to alloys with at most 35% germanium, so those in germanium-rich or tin alloys are unchecked, as are junctions of germanium with its tin alloys, the (110) face and the gaps.", "properties": {"barrier for holes": {"bar": "met", "least_change_taken_as_resolved": "0.2 eV"}, "barrier for electrons": {"bar": "missed, with only four measured junctions against the six needed, though those were 0.05 eV off on average", "least_change_taken_as_resolved": "0.2 eV"}}}, "limits": "The atoms are at rest and the interfaces abrupt. Each layer is taken as coherent and uniform, whether or not it could be grown so. This method's gaps are mostly too small, by up to about 0.3 eV in cubic III–V compounds, 0.5 in cubic II–VI ones and 0.9 in ZnO, so it can close a narrow gap that is really open. Against the centre of the top levels in cells of 256 atoms, in r²SCAN without spin–orbit coupling, an alloy's valence edge was mostly within 0.04 eV, but up to 0.12 too low in alloys of very unlike anions, whose highest, partly localised level lay up to 0.18 above it. The small cell also mixes the valleys, so the conduction edge can lie 0.3 eV above the cell's lowest level, and is then uncertain by about 0.1.", "definition": "A barrier is the step in energy that a carrier meets in passing from the first layer into the second, as the mean of the superlattice's two interfaces. For electrons it is the second layer's conduction edge less the first's, and for holes the first layer's valence edge less the second's.", "barriers_eV": {"HSE06": {"electrons": 0.089, "holes": 0.049}, "HSE06 with spin–orbit coupling": {"electrons": 0.089, "holes": 0.062}}, "alignment_as_calculated": "of type I, with both carriers in the first layer, though its smaller barrier is near enough to zero for the method's error to change the type", "first_layer": {"material": "Ge", "cell": "four atoms", "unstrained_a_by_Vegards_law_A": 5.65, "mean_strain_in_plane_percent": 1.96, "strain_along_growth_axis_percent": -1.35, "mean_tensile_stress_in_plane_GPa": 2.6, "mean_bond_lengths_A": {"Ge–Ge": 2.468}, "band_gap_eV": {"HSE06": 0.446, "HSE06 with spin–orbit coupling": 0.401}, "HSE06_valleys_above_conduction_edge_eV": {"Γ": [-0.0], "L": [0.08, 0.08, 0.08, 0.08], "Δ": [0.57, 0.57, 0.25], "X": [0.75, 0.75, 0.48]}, "r2SCAN_splitting_of_top_two_valence_bands_eV": 0.208, "structure_before_relaxing": {"cell_A": [[4.074, 0.0, 0.0], [0.0, 4.074, 0.0], [0.0, 0.0, 5.548]], "symbols": ["Ge", "Ge", "Ge", "Ge"], "positions_A": [[0.0, 0.0, 0.693], [2.037, 0.0, 2.08], [2.037, 2.037, 3.467], [0.0, 2.037, 4.854]]}, "structure_after_relaxing": {"cell_A": [[4.074, 0.0, 0.0], [0.0, 4.074, 0.0], [0.0, 0.0, 5.574]], "symbols": ["Ge", "Ge", "Ge", "Ge"], "positions_A": [[0.0, -0.0, 0.697], [2.037, 0.0, 2.09], [2.037, 2.037, 3.484], [-0.0, 2.037, 4.877]]}}, "second_layer": {"material": "Si0.125Ge0.875", "cell": "one special quasirandom structure of 32 atoms", "unstrained_a_by_Vegards_law_A": 5.623, "mean_strain_in_plane_percent": 2.45, "strain_along_growth_axis_percent": -1.9, "mean_tensile_stress_in_plane_GPa": 3.4, "mean_bond_lengths_A": {"Ge–Ge": 2.47, "Si–Ge": 2.431, "Si–Si": 2.394}, "band_gap_eV": {"HSE06": 0.584, "HSE06 with spin–orbit coupling": 0.552}, "HSE06_valleys_above_conduction_edge_eV": {"Δ": [0.41, 0.4, 0.0], "L": [0.02, 0.0, 0.01, 0.01], "Γ": [0.14], "X": [0.54, 0.52, 0.2]}, "splitting_of_top_two_valence_bands_from_its_parents_under_this_strain_eV": 0.271, "small_cells_own_highest_level_above_the_valence_edge_eV": 0.002, "structure_before_relaxing": {"cell_A": [[8.147, 0.0, 0.0], [0.0, 8.147, 0.0], [0.0, 0.0, 10.993]], "symbols": ["Si", "Si", "Ge", "Ge", "Ge", "Ge", "Ge", "Ge", "Ge", "Ge", "Ge", "Ge", "Ge", "Ge", "Ge", "Ge", "Ge", "Ge", "Ge", "Si", "Ge", "Ge", "Ge", "Si", "Ge", "Ge", "Ge", "Ge", "Ge", "Ge", "Ge", "Ge"], "positions_A": [[0.0, 0.0, 0.687], [2.037, 0.0, 2.061], [2.037, 2.037, 3.435], [0.0, 2.037, 4.809], [0.0, 0.0, 6.183], [2.037, 0.0, 7.557], [2.037, 2.037, 8.931], [0.0, 2.037, 10.306], [0.0, 4.074, 0.687], [2.037, 4.074, 2.061], [2.037, 6.11, 3.435], [0.0, 6.11, 4.809], [0.0, 4.074, 6.183], [2.037, 4.074, 7.557], [2.037, 6.11, 8.931], [0.0, 6.11, 10.306], [4.074, 0.0, 0.687], [6.11, 0.0, 2.061], [6.11, 2.037, 3.435], [4.074, 2.037, 4.809], [4.074, 0.0, 6.183], [6.11, 0.0, 7.557], [6.11, 2.037, 8.931], [4.074, 2.037, 10.306], [4.074, 4.074, 0.687], [6.11, 4.074, 2.061], [6.11, 6.11, 3.435], [4.074, 6.11, 4.809], [4.074, 4.074, 6.183], [6.11, 4.074, 7.557], [6.11, 6.11, 8.931], [4.074, 6.11, 10.306]]}, "structure_after_relaxing": {"cell_A": [[8.147, 0.0, 0.0], [0.0, 8.147, 0.0], [0.0, 0.0, 11.033]], "symbols": ["Si", "Si", "Ge", "Ge", "Ge", "Ge", "Ge", "Ge", "Ge", "Ge", "Ge", "Ge", "Ge", "Ge", "Ge", "Ge", "Ge", "Ge", "Ge", "Si", "Ge", "Ge", "Ge", "Si", "Ge", "Ge", "Ge", "Ge", "Ge", "Ge", "Ge", "Ge"], "positions_A": [[0.027, 0.006, 0.717], [2.018, 0.008, 2.047], [2.06, 2.004, 3.442], [0.004, 2.032, 4.822], [-0.0, 0.005, 6.214], [2.047, 0.01, 7.584], [2.062, 2.033, 8.993], [0.005, 2.006, 10.372], [0.001, 4.069, 0.698], [2.046, 4.064, 2.069], [2.036, 6.141, 3.411], [0.004, 6.115, 4.821], [0.004, 4.069, 6.208], [2.043, 4.065, 7.591], [2.037, 6.115, 8.963], [0.005, 6.142, 10.373], [4.046, 0.029, 0.689], [6.13, 0.01, 2.046], [6.087, 2.031, 3.466], [4.069, 2.028, 4.814], [4.074, 0.028, 6.181], [6.1, 0.009, 7.585], [6.086, 2.028, 9.0], [4.069, 2.032, 10.349], [4.073, 4.046, 0.665], [6.101, 4.063, 2.069], [6.111, 6.115, 3.433], [4.069, 6.119, 4.811], [4.07, 4.046, 6.175], [6.105, 4.065, 7.592], [6.11, 6.12, 8.971], [4.069, 6.116, 10.349]]}}, "superlattice_before_relaxing": {"cell_A": [[8.147, 0.0, 0.0], [0.0, 8.147, 0.0], [0.0, 0.0, 33.27]], "symbols": ["Ge", "Ge", "Ge", "Ge", "Ge", "Ge", "Ge", "Ge", "Ge", "Ge", "Ge", "Ge", "Ge", "Ge", "Ge", "Ge", "Ge", "Ge", "Ge", "Ge", "Ge", "Ge", "Ge", "Ge", "Ge", "Ge", "Ge", "Ge", "Ge", "Ge", "Ge", "Ge", "Ge", "Ge", "Ge", "Ge", "Ge", "Ge", "Ge", "Ge", "Ge", "Ge", "Ge", "Ge", "Ge", "Ge", "Ge", "Ge", "Si", "Si", "Ge", "Ge", "Ge", "Ge", "Ge", "Ge", "Ge", "Ge", "Ge", "Ge", "Ge", "Ge", "Ge", "Ge", "Ge", "Ge", "Ge", "Si", "Ge", "Ge", "Ge", "Si", "Ge", "Ge", "Ge", "Ge", "Ge", "Ge", "Ge", "Ge", "Si", "Si", "Ge", "Ge", "Ge", "Ge", "Ge", "Ge", "Ge", "Ge", "Ge", "Si", "Ge", "Ge", "Ge", "Ge"], "positions_A": [[0.0, 0.0, 0.697], [2.037, 0.0, 2.09], [2.037, 2.037, 3.484], [0.0, 2.037, 4.877], [0.0, 0.0, 6.27], [2.037, 0.0, 7.664], [2.037, 2.037, 9.057], [0.0, 2.037, 10.451], [0.0, 0.0, 11.844], [2.037, 0.0, 13.237], [2.037, 2.037, 14.631], [0.0, 2.037, 16.024], [0.0, 4.074, 0.697], [2.037, 4.074, 2.09], [2.037, 6.11, 3.484], [0.0, 6.11, 4.877], [0.0, 4.074, 6.27], [2.037, 4.074, 7.664], [2.037, 6.11, 9.057], [0.0, 6.11, 10.451], [0.0, 4.074, 11.844], [2.037, 4.074, 13.237], [2.037, 6.11, 14.631], [0.0, 6.11, 16.024], [4.074, 0.0, 0.697], [6.11, 0.0, 2.09], [6.11, 2.037, 3.484], [4.074, 2.037, 4.877], [4.074, 0.0, 6.27], [6.11, 0.0, 7.664], [6.11, 2.037, 9.057], [4.074, 2.037, 10.451], [4.074, 0.0, 11.844], [6.11, 0.0, 13.237], [6.11, 2.037, 14.631], [4.074, 2.037, 16.024], [4.074, 4.074, 0.697], [6.11, 4.074, 2.09], [6.11, 6.11, 3.484], [4.074, 6.11, 4.877], [4.074, 4.074, 6.27], [6.11, 4.074, 7.664], [6.11, 6.11, 9.057], [4.074, 6.11, 10.451], [4.074, 4.074, 11.844], [6.11, 4.074, 13.237], [6.11, 6.11, 14.631], [4.074, 6.11, 16.024], [0.027, 0.006, 17.438], [2.018, 0.008, 18.768], [2.06, 2.004, 20.163], [0.004, 2.032, 21.543], [8.147, 0.005, 22.935], [2.047, 0.01, 24.305], [2.062, 2.033, 25.714], [0.005, 2.006, 27.093], [0.001, 4.069, 17.418], [2.046, 4.064, 18.789], [2.036, 6.141, 20.132], [0.004, 6.115, 21.542], [0.004, 4.069, 22.928], [2.043, 4.065, 24.312], [2.037, 6.115, 25.684], [0.005, 6.142, 27.094], [4.046, 0.029, 17.41], [6.13, 0.01, 18.767], [6.087, 2.031, 20.187], [4.069, 2.028, 21.535], [4.074, 0.028, 22.902], [6.1, 0.009, 24.306], [6.086, 2.028, 25.721], [4.069, 2.032, 27.07], [4.073, 4.046, 17.386], [6.101, 4.063, 18.79], [6.111, 6.115, 20.154], [4.069, 6.119, 21.532], [4.07, 4.046, 22.896], [6.105, 4.065, 24.313], [6.11, 6.12, 25.692], [4.069, 6.116, 27.07], [0.027, 0.006, 28.471], [2.018, 0.008, 29.801], [2.06, 2.004, 31.196], [0.004, 2.032, 32.576], [0.001, 4.069, 28.451], [2.046, 4.064, 29.822], [2.036, 6.141, 31.165], [0.004, 6.115, 32.574], [4.046, 0.029, 28.443], [6.13, 0.01, 29.799], [6.087, 2.031, 31.22], [4.069, 2.028, 32.567], [4.073, 4.046, 28.419], [6.101, 4.063, 29.822], [6.111, 6.115, 31.187], [4.069, 6.119, 32.564]]}, "superlattice_after_relaxing": {"cell_A": [[8.147, 0.0, 0.0], [0.0, 8.147, 0.0], [0.0, 0.0, 33.27]], "symbols": ["Ge", "Ge", "Ge", "Ge", "Ge", "Ge", "Ge", "Ge", "Ge", "Ge", "Ge", "Ge", "Ge", "Ge", "Ge", "Ge", "Ge", "Ge", "Ge", "Ge", "Ge", "Ge", "Ge", "Ge", "Ge", "Ge", "Ge", "Ge", "Ge", "Ge", "Ge", "Ge", "Ge", "Ge", "Ge", "Ge", "Ge", "Ge", "Ge", "Ge", "Ge", "Ge", "Ge", "Ge", "Ge", "Ge", "Ge", "Ge", "Si", "Si", "Ge", "Ge", "Ge", "Ge", "Ge", "Ge", "Ge", "Ge", "Ge", "Ge", "Ge", "Ge", "Ge", "Ge", "Ge", "Ge", "Ge", "Si", "Ge", "Ge", "Ge", "Si", "Ge", "Ge", "Ge", "Ge", "Ge", "Ge", "Ge", "Ge", "Si", "Si", "Ge", "Ge", "Ge", "Ge", "Ge", "Ge", "Ge", "Ge", "Ge", "Si", "Ge", "Ge", "Ge", "Ge"], "positions_A": [[-0.0, -0.002, 0.71], [2.042, 0.005, 2.092], [2.037, 2.039, 3.485], [-0.002, 2.039, 4.875], [-0.002, -0.003, 6.264], [2.036, -0.001, 7.662], [2.037, 2.038, 9.056], [-0.002, 2.038, 10.448], [-0.001, -0.001, 11.837], [2.034, -0.002, 13.229], [2.031, 2.03, 14.626], [0.006, 2.001, 16.04], [0.008, 4.076, 0.696], [2.045, 4.069, 2.084], [2.044, 6.109, 3.476], [-0.002, 6.108, 4.862], [-0.001, 4.076, 6.266], [2.036, 4.074, 7.661], [2.037, 6.108, 9.057], [-0.002, 6.108, 10.448], [-0.003, 4.073, 11.844], [2.028, 4.074, 13.243], [2.028, 6.116, 14.631], [0.006, 6.144, 16.053], [4.072, 0.031, 0.685], [6.104, 0.004, 2.09], [6.109, 2.041, 3.48], [4.074, 2.038, 4.876], [4.074, -0.0, 6.268], [6.11, -0.001, 7.661], [6.11, 2.038, 9.054], [4.074, 2.04, 10.453], [4.074, -0.002, 11.841], [6.113, -0.002, 13.231], [6.117, 2.022, 14.638], [4.068, 2.029, 16.013], [4.066, 4.045, 0.659], [6.102, 4.069, 2.069], [6.101, 6.106, 3.471], [4.074, 6.109, 4.876], [4.073, 4.073, 6.269], [6.11, 4.074, 7.66], [6.109, 6.109, 9.055], [4.074, 6.106, 10.453], [4.076, 4.074, 11.86], [6.119, 4.074, 13.257], [6.12, 6.123, 14.643], [4.068, 6.117, 16.014], [0.029, 0.006, 17.428], [2.014, 0.004, 18.765], [2.062, 2.004, 20.155], [0.004, 2.033, 21.537], [8.147, 0.009, 22.936], [2.048, 0.011, 24.306], [2.064, 2.033, 25.718], [0.006, 2.006, 27.098], [0.001, 4.065, 17.404], [2.041, 4.068, 18.785], [2.03, 6.142, 20.133], [0.005, 6.115, 21.55], [0.005, 4.066, 22.93], [2.044, 4.063, 24.312], [2.039, 6.115, 25.685], [0.006, 6.143, 27.096], [4.044, -0.001, 17.418], [6.135, 0.005, 18.763], [6.086, 2.031, 20.179], [4.069, 2.029, 21.529], [4.074, 0.029, 22.899], [6.1, 0.011, 24.307], [6.086, 2.029, 25.725], [4.07, 2.033, 27.076], [4.073, 4.073, 17.391], [6.106, 4.068, 18.785], [6.117, 6.116, 20.156], [4.069, 6.12, 21.527], [4.07, 4.046, 22.893], [6.105, 4.063, 24.313], [6.111, 6.12, 25.692], [4.071, 6.116, 27.072], [0.028, 0.006, 28.475], [2.018, 0.01, 29.802], [2.059, 2.002, 31.203], [0.006, 2.031, 32.59], [0.001, 4.069, 28.457], [2.046, 4.064, 29.829], [2.038, 6.146, 31.167], [0.006, 6.117, 32.575], [4.046, 0.029, 28.446], [6.132, 0.011, 29.805], [6.087, 2.03, 31.229], [4.068, 2.024, 32.576], [4.073, 4.046, 28.425], [6.101, 4.064, 29.831], [6.108, 6.119, 31.194], [4.067, 6.125, 32.574]]}, "run_times": ["r²SCAN+rVV10 relaxation of a strained layer in VASP, 2 runs (4 to 32 atoms): 203 to 1,871 s each on 16 vCPUs (AMD EPYC, Intel Xeon).", "r²SCAN and HSE06 levels of a strained layer in VASP, 2 runs (4 to 32 atoms): 221 to 3,324 s each on 16 vCPUs (AMD EPYC, Intel Xeon).", "r²SCAN levels of a strained layer, without and with spin–orbit coupling, in VASP, 2 runs (4 to 32 atoms): 57 to 918 s each on 16 vCPUs (AMD EPYC, Intel Xeon).", "r²SCAN relaxation of the superlattice in VASP (96 atoms): 1,620 s on 60 vCPUs (AMD EPYC)."]}